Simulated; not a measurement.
{"formula": "PdAu3Bi4", "space_group": "Pmm2", "property": "plasma frequency and Fermi velocity", "method": {"name": "r²SCAN", "program": "The DFT code and BoltzTraP2 26.3.1", "known_error": "In our tests on 28 metals, its plasma frequencies missed the measured ones by 13% in the median and were mostly too high, most of all in the magnets Fe and FeSn, at 1.7 and 2.6 times the measured."}, "notes": ["BoltzTraP2 interpolated the bands from 480 irreducible k-points. The sums over the Fermi surface are at 300 K, without spin–orbit coupling. The plasma frequency is Drude's, unscreened. All electrons are taken to have one mean free path λ, which isn't calculated. Correlations that make electrons heavier are left out."], "structure": {"cell": {"a": 4.104, "b": 4.219, "c": 10.928}, "sites": [["Pd", "1a", 0, 0, 0], ["Au", "1b", 0, 0.5, 0.1771], ["Au", "1c", 0.5, 0, 0.491], ["Au", "1d", 0.5, 0.5, 0.6745], ["Bi", "1a", 0, 0, 0.7446], ["Bi", "1b", 0, 0.5, 0.4434], ["Bi", "1c", 0.5, 0, 0.2184], ["Bi", "1d", 0.5, 0.5, 0.9444]], "relaxed_in": "r²SCAN", "starting_structure": "a calculated one from the Alexandria database"}, "values": {"plasma_frequency_eV": 6.59, "rms_fermi_velocity_1e5_m_per_s": 9.21, "resistivity_times_mean_free_path_1e-16_ohm_m2": 10.9, "lowest_plasma_frequency_eV": 5.1, "highest_plasma_frequency_eV": 7.39, "resistivity_times_mean_free_path_along_best_axis_1e-16_ohm_m2": 9.04, "resistivity_times_mean_free_path_along_worst_axis_1e-16_ohm_m2": 16.8}, "ground_state": {"method": "r²SCAN", "program": "dft", "energy_above_hull_meV_per_atom": 36, "magnetic_order": "none"}, "notes_on_the_results": {"notes": ["The plasma frequency is 7.39 eV along a, 7.06 along b and 5.10 along c, with a root mean square of 6.59. On their own k-mesh, these sums have 0.46 states per eV and atom at the Fermi level.", "The resistivity times λ is 9.04 × 10⁻¹⁶ Ω m² along a, 9.54 along b and 16.8 along c, with a harmonic mean of 10.9."]}, "run_times": {"this_property": ["r²SCAN single point with band energies (8 atoms, 240 k-points, bands at 82 k-points): 43 s on 4 vCPUs (AMD EPYC).", "r²SCAN single point with band energies, 4 runs (8 atoms, 240 k-points): from 22 s (bands at 203 k-points) to 42 s (bands at 320 k-points) on 16 vCPUs (AMD EPYC), summing to 2.1 min.", "BoltzTraP2, band interpolation and Boltzmann transport, 3 runs (8 atoms, 8 bands): from 12 s (480 irreducible k-points) to 15 s (203 irreducible k-points) on 4 vCPUs (AMD EPYC), summing to 40 s.", "Together these used 39 vCPU-minutes."]}}